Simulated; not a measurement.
{"formula": "C3H7N4Cl", "space_group": "C2/c", "property": "band gap", "method": {"name": "HSE06, without phonons or spin–orbit coupling, but for the values that name the coupling", "program": "dft", "known_error": "In our tests on crystals of molecules or rare-gas atoms, HSE06's gap was 2 to 4.6 eV narrower than our G₀W₀'s and 3.8 narrower than one measured band gap, though 0.3 above one edge of absorption."}, "notes": ["HSE06's band edges were sought on its k-mesh, at points where the ground state's bands lie at or near their edges, and where its own levels pointed to a narrower gap. So a place that symmetry doesn't fix is usually taken from those bands, and is only rough.", "Coordinates of k are in the reciprocal axes of the conventional cell."], "structure": {"cell": {"a": 4.573, "b": 16.177, "c": 7.646, "beta": 97.59}, "sites": [["C", "4e", 0, 0.1474, 0.25], ["C", "8f", 0.12, 0.0168, 0.3132], ["H", "4e", 0, 0.2139, 0.25], ["H", "8f", -0.007, 0.3242, 0.5695], ["H", "8f", 0.1759, 0.3587, 0.4138], ["H", "8f", 0.2472, 0.0327, 0.8808], ["N", "8f", 0.0801, 0.3768, 0.5221], ["N", "8f", 0.1875, 0.0982, 0.3505], ["Cl", "4e", 0, 0.7993, 0.25]], "relaxed_in": "r²SCAN+rVV10", "starting_structure": "a measured one from the Crystallography Open Database"}, "values": {"band_gap_eV": 5.37, "gap_type": "indirect", "valence_top_at": "zone-boundary point k = (0, 1, 0)", "conduction_bottom_at": "zone-boundary point k = (0.5, 0.5, −0.5)", "least_direct_gap_eV": 5.54, "least_direct_gap_at": "near k = (0.52, 0.2, −0.5)", "band_gap_with_spin_orbit_eV": 5.37}, "ground_state": {"method": "r²SCAN+rVV10", "program": "dft", "energy_above_hull_meV_per_atom": 298, "band_gap_eV": 4.45, "magnetic_order": "none"}, "notes_on_the_results": {"notes": ["Spin–orbit coupling doesn't change the gap in r²SCAN on this structure, and so is taken not to change HSE06's."]}, "run_times": {"this_property": ["HSE06 single point with band energies (30 atoms, 20 k-points, bands at 6 k-points): 18 s on 16 vCPUs (AMD EPYC).", "r²SCAN single point (30 atoms, 45 k-points): 12 s on 4 vCPUs (AMD EPYC).", "r²SCAN single point (30 atoms, 135 k-points): 9 s on 16 vCPUs (AMD EPYC).", "r²SCAN single point with band energies, 3 runs (30 atoms, 45 k-points): from 8 s (bands at 47 k-points) to 13 s (bands at 102 k-points) on 16 vCPUs (AMD EPYC), summing to 29 s.", "r²SCAN+SOC single point with band energies (30 atoms, 45 k-points, with a search for the band edges over many further k-points): 13 s on 16 vCPUs (AMD EPYC).", "Together these used 19 vCPU-minutes.", "Of these, the runs added for a study of the band edges with spin–orbit coupling (methods run: r²SCAN, r²SCAN+SOC) used 14 vCPU-minutes.", "A calculation may also rest on runs that weren't added for it."]}}